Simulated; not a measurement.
{"formula": "GeSi3O8", "space_group": "P3_221", "property": "shifts of the vibrations at Γ with pressure", "method": {"name": "harmonic modes at Γ, from force constants by perturbation theory in r²SCAN, in cells with 2% less and more volume, with the shape and atoms relaxed", "program": "The DFT code, with our own scripts for the modes and their slopes", "known_error": "In our tests on 14 insulators without moments, half of 62 measured slopes, all under 10 cm⁻¹ per GPa, were met within 0.4, and nine in ten within 1.1."}, "notes": ["A Grüneisen parameter is −d ln ν/d ln V, and a slope is that times the frequency over the bulk modulus, both at zero pressure and 0 K.", "In our tests, two codes' Grüneisen parameters differed by up to 0.15 for lines above 170 cm⁻¹, and mostly by up to 0.4 for those from 90 to 150, and none under 90 was compared. For a line near 90 cm⁻¹ that pressure softens fast, they were −5.9 and −4.4.", "Polar modes are taken at their transverse frequencies.", "The remaining notes are on the crystal's structure and ground state.", "The gap in r²SCAN is typically 20 to 30% too narrow, by our tests."], "values": {"highest_mode_slope_cm-1_per_GPa": -1.8, "highest_mode_gruneisen_parameter": -0.06, "least_gruneisen_parameter_of_modes_from_50_cm-1": -0.5, "modes": [{"frequency_cm-1": 64, "symmetry": "E", "allowed_in": "Raman and infrared", "gruneisen_parameter": 1.5, "slope_cm-1_per_GPa": 2.3, "kinetic_energy_and_motion": "O 56%, Ge 26%, Si 18%"}, {"frequency_cm-1": 70, "symmetry": "A2", "allowed_in": "infrared", "gruneisen_parameter": 1.2, "slope_cm-1_per_GPa": 2.1, "kinetic_energy_and_motion": "O 63%, Si 25%"}, {"frequency_cm-1": 120, "symmetry": "A2", "allowed_in": "infrared", "gruneisen_parameter": 2.2, "slope_cm-1_per_GPa": 6.5, "kinetic_energy_and_motion": "O 79%"}, {"frequency_cm-1": 121, "symmetry": "E", "allowed_in": "Raman and infrared", "gruneisen_parameter": 0.9, "slope_cm-1_per_GPa": 2.7, "kinetic_energy_and_motion": "O 70%, Si 18%"}, {"frequency_cm-1": 127, "symmetry": "E", "allowed_in": "Raman and infrared", "gruneisen_parameter": 0.9, "slope_cm-1_per_GPa": 2.8, "kinetic_energy_and_motion": "O 78%"}, {"frequency_cm-1": 132, "symmetry": "A1", "allowed_in": "Raman", "gruneisen_parameter": 0.2, "slope_cm-1_per_GPa": 0.8, "kinetic_energy_and_motion": "O 59%, Si 33%"}, {"frequency_cm-1": 132, "symmetry": "E", "allowed_in": "Raman and infrared", "gruneisen_parameter": 1.4, "slope_cm-1_per_GPa": 4.6, "kinetic_energy_and_motion": "O 84%"}, {"frequency_cm-1": 133, "symmetry": "A2", "allowed_in": "infrared", "gruneisen_parameter": 0.2, "slope_cm-1_per_GPa": 0.6, "kinetic_energy_and_motion": "O 81%"}, {"frequency_cm-1": 141, "symmetry": "A1", "allowed_in": "Raman", "gruneisen_parameter": 0.0, "slope_cm-1_per_GPa": 0.0, "kinetic_energy_and_motion": "O 52%, Ge 44%"}, {"frequency_cm-1": 144, "symmetry": "E", "allowed_in": "Raman and infrared", "gruneisen_parameter": 0.4, "slope_cm-1_per_GPa": 1.4, "kinetic_energy_and_motion": "O 84%"}, {"frequency_cm-1": 167, "symmetry": "E", "allowed_in": "Raman and infrared", "gruneisen_parameter": 0.1, "slope_cm-1_per_GPa": 0.2, "kinetic_energy_and_motion": "O 72%, Si 26%"}, {"frequency_cm-1": 195, "symmetry": "E", "allowed_in": "Raman and infrared", "gruneisen_parameter": -0.18, "slope_cm-1_per_GPa": -0.8, "kinetic_energy_and_motion": "Ge 57%, O 33%"}, {"frequency_cm-1": 216, "symmetry": "A1", "allowed_in": "Raman", "gruneisen_parameter": 0.16, "slope_cm-1_per_GPa": 0.9, "kinetic_energy_and_motion": "O 72%, Si 22%"}, {"frequency_cm-1": 221, "symmetry": "A2", "allowed_in": "infrared", "gruneisen_parameter": -0.5, "slope_cm-1_per_GPa": -2.7, "kinetic_energy_and_motion": "Ge 44%, O 36%, Si 19%"}, {"frequency_cm-1": 226, "symmetry": "A1", "allowed_in": "Raman", "gruneisen_parameter": 2.3, "slope_cm-1_per_GPa": 12.5, "kinetic_energy_and_motion": "O 66%, Si 30%"}, {"frequency_cm-1": 232, "symmetry": "E", "allowed_in": "Raman and infrared", "gruneisen_parameter": 0.15, "slope_cm-1_per_GPa": 0.8, "kinetic_energy_and_motion": "O 66%, Si 31%"}, {"frequency_cm-1": 245, "symmetry": "E", "allowed_in": "Raman and infrared", "gruneisen_parameter": 0.48, "slope_cm-1_per_GPa": 2.9, "kinetic_energy_and_motion": "O 81%"}, {"frequency_cm-1": 277, "symmetry": "A2", "allowed_in": "infrared", "gruneisen_parameter": 0.41, "slope_cm-1_per_GPa": 2.7, "kinetic_energy_and_motion": "O 76%, Si 21%"}, {"frequency_cm-1": 277, "symmetry": "E", "allowed_in": "Raman and infrared", "gruneisen_parameter": 0.33, "slope_cm-1_per_GPa": 2.2, "kinetic_energy_and_motion": "O 76%"}, {"frequency_cm-1": 284, "symmetry": "A2", "allowed_in": "infrared", "gruneisen_parameter": 0.03, "slope_cm-1_per_GPa": 0.2, "kinetic_energy_and_motion": "O 59%, Ge 26%, Si 15%"}, {"frequency_cm-1": 286, "symmetry": "E", "allowed_in": "Raman and infrared", "gruneisen_parameter": 0.1, "slope_cm-1_per_GPa": 0.7, "kinetic_energy_and_motion": "O 71%, Ge 24%"}, {"frequency_cm-1": 290, "symmetry": "A1", "allowed_in": "Raman", "gruneisen_parameter": 0.6, "slope_cm-1_per_GPa": 4.2, "kinetic_energy_and_motion": "O 85%"}, {"frequency_cm-1": 296, "symmetry": "E", "allowed_in": "Raman and infrared", "gruneisen_parameter": 0.51, "slope_cm-1_per_GPa": 3.6, "kinetic_energy_and_motion": "O 70%, Si 22%"}, {"frequency_cm-1": 318, "symmetry": "A1", "allowed_in": "Raman", "gruneisen_parameter": 0.43, "slope_cm-1_per_GPa": 3.3, "kinetic_energy_and_motion": "O 69%, Si 23%"}, {"frequency_cm-1": 340, "symmetry": "E", "allowed_in": "Raman and infrared", "gruneisen_parameter": 0.56, "slope_cm-1_per_GPa": 4.6, "kinetic_energy_and_motion": "O 75%, Si 21%"}, {"frequency_cm-1": 344, "symmetry": "A1", "allowed_in": "Raman", "gruneisen_parameter": 1.05, "slope_cm-1_per_GPa": 8.7, "kinetic_energy_and_motion": "O 93%"}, {"frequency_cm-1": 345, "symmetry": "A2", "allowed_in": "infrared", "gruneisen_parameter": 0.1, "slope_cm-1_per_GPa": 0.8, "kinetic_energy_and_motion": "O 73%, Si 20%"}, {"frequency_cm-1": 357, "symmetry": "E", "allowed_in": "Raman and infrared", "gruneisen_parameter": 0.29, "slope_cm-1_per_GPa": 2.5, "kinetic_energy_and_motion": "O 72%, Si 25%"}, {"frequency_cm-1": 380, "symmetry": "A2", "allowed_in": "infrared", "gruneisen_parameter": 0.04, "slope_cm-1_per_GPa": 0.4, "kinetic_energy_and_motion": "O 75%, Si 17%"}, {"frequency_cm-1": 395, "symmetry": "E", "allowed_in": "Raman and infrared", "gruneisen_parameter": 0.41, "slope_cm-1_per_GPa": 3.9, "kinetic_energy_and_motion": "O 87%"}, {"frequency_cm-1": 402, "symmetry": "A1", "allowed_in": "Raman", "gruneisen_parameter": 0.14, "slope_cm-1_per_GPa": 1.4, "kinetic_energy_and_motion": "O 85%"}, {"frequency_cm-1": 403, "symmetry": "E", "allowed_in": "Raman and infrared", "gruneisen_parameter": 0.21, "slope_cm-1_per_GPa": 2.1, "kinetic_energy_and_motion": "O 76%, Si 16%"}, {"frequency_cm-1": 420, "symmetry": "E", "allowed_in": "Raman and infrared", "gruneisen_parameter": 0.56, "slope_cm-1_per_GPa": 5.6, "kinetic_energy_and_motion": "O 85%"}, {"frequency_cm-1": 424, "symmetry": "E", "allowed_in": "Raman and infrared", "gruneisen_parameter": 0.05, "slope_cm-1_per_GPa": 0.6, "kinetic_energy_and_motion": "O 76%, Si 23%"}, {"frequency_cm-1": 433, "symmetry": "A2", "allowed_in": "infrared", "gruneisen_parameter": 0.13, "slope_cm-1_per_GPa": 1.3, "kinetic_energy_and_motion": "O 86%"}, {"frequency_cm-1": 451, "symmetry": "E", "allowed_in": "Raman and infrared", "gruneisen_parameter": 0.38, "slope_cm-1_per_GPa": 4.1, "kinetic_energy_and_motion": "O 79%, Si 18%"}, {"frequency_cm-1": 455, "symmetry": "A1", "allowed_in": "Raman", "gruneisen_parameter": 0.83, "slope_cm-1_per_GPa": 9.1, "kinetic_energy_and_motion": "O 96%"}, {"frequency_cm-1": 467, "symmetry": "A2", "allowed_in": "infrared", "gruneisen_parameter": 0.61, "slope_cm-1_per_GPa": 6.9, "kinetic_energy_and_motion": "O 72%, Si 22%"}, {"frequency_cm-1": 471, "symmetry": "A1", "allowed_in": "Raman", "gruneisen_parameter": 0.33, "slope_cm-1_per_GPa": 3.8, "kinetic_energy_and_motion": "O 72%, Si 28%"}, {"frequency_cm-1": 490, "symmetry": "E", "allowed_in": "Raman and infrared", "gruneisen_parameter": 1.08, "slope_cm-1_per_GPa": 12.8, "kinetic_energy_and_motion": "O 73%, Si 22%"}, {"frequency_cm-1": 498, "symmetry": "A2", "allowed_in": "infrared", "gruneisen_parameter": 0.95, "slope_cm-1_per_GPa": 11.4, "kinetic_energy_and_motion": "O 70%, Si 28%"}, {"frequency_cm-1": 579, "symmetry": "E", "allowed_in": "Raman and infrared", "gruneisen_parameter": 0.56, "slope_cm-1_per_GPa": 7.8, "kinetic_energy_and_motion": "O 49%, Si 36%, Ge 15%"}, {"frequency_cm-1": 599, "symmetry": "A1", "allowed_in": "Raman", "gruneisen_parameter": 0.59, "slope_cm-1_per_GPa": 8.6, "kinetic_energy_and_motion": "O 56%, Si 31%"}, {"frequency_cm-1": 604, "symmetry": "E", "allowed_in": "Raman and infrared", "gruneisen_parameter": 0.63, "slope_cm-1_per_GPa": 9.1, "kinetic_energy_and_motion": "O 48%, Si 35%, Ge 16%"}, {"frequency_cm-1": 654, "symmetry": "E", "allowed_in": "Raman and infrared", "gruneisen_parameter": 0.66, "slope_cm-1_per_GPa": 10.4, "kinetic_energy_and_motion": "O 48%, Si 38%"}, {"frequency_cm-1": 655, "symmetry": "A2", "allowed_in": "infrared", "gruneisen_parameter": 0.44, "slope_cm-1_per_GPa": 7.0, "kinetic_energy_and_motion": "Si 45%, O 36%, Ge 19%"}, {"frequency_cm-1": 672, "symmetry": "A1", "allowed_in": "Raman", "gruneisen_parameter": 0.51, "slope_cm-1_per_GPa": 8.3, "kinetic_energy_and_motion": "Si 52%, O 43%"}, {"frequency_cm-1": 691, "symmetry": "A2", "allowed_in": "infrared", "gruneisen_parameter": 0.45, "slope_cm-1_per_GPa": 7.5, "kinetic_energy_and_motion": "Si 49%, O 35%, Ge 16%"}, {"frequency_cm-1": 724, "symmetry": "E", "allowed_in": "Raman and infrared", "gruneisen_parameter": 0.47, "slope_cm-1_per_GPa": 8.2, "kinetic_energy_and_motion": "Si 64%, O 32%"}, {"frequency_cm-1": 740, "symmetry": "E", "allowed_in": "Raman and infrared", "gruneisen_parameter": 0.39, "slope_cm-1_per_GPa": 7.0, "kinetic_energy_and_motion": "Si 53%, O 41%"}, {"frequency_cm-1": 743, "symmetry": "A1", "allowed_in": "Raman", "gruneisen_parameter": 0.36, "slope_cm-1_per_GPa": 6.4, "kinetic_energy_and_motion": "Si 62%, O 34%"}, {"frequency_cm-1": 777, "symmetry": "E", "allowed_in": "Raman and infrared", "gruneisen_parameter": 0.42, "slope_cm-1_per_GPa": 7.9, "kinetic_energy_and_motion": "Si 74%, O 25%; stretches Si–O"}, {"frequency_cm-1": 786, "symmetry": "A2", "allowed_in": "infrared", "gruneisen_parameter": 0.33, "slope_cm-1_per_GPa": 6.3, "kinetic_energy_and_motion": "Si 84%, O 15%; stretches Si–O"}, {"frequency_cm-1": 813, "symmetry": "E", "allowed_in": "Raman and infrared", "gruneisen_parameter": 0.41, "slope_cm-1_per_GPa": 8.1, "kinetic_energy_and_motion": "Si 82%, O 18%; stretches Si–O"}, {"frequency_cm-1": 989, "symmetry": "A2", "allowed_in": "infrared", "gruneisen_parameter": 0.01, "slope_cm-1_per_GPa": 0.2, "kinetic_energy_and_motion": "O 75%, Si 23%; stretches Si–O"}, {"frequency_cm-1": 993, "symmetry": "E", "allowed_in": "Raman and infrared", "gruneisen_parameter": 0.08, "slope_cm-1_per_GPa": 2.0, "kinetic_energy_and_motion": "O 78%, Si 19%; stretches Si–O"}, {"frequency_cm-1": 1001, "symmetry": "E", "allowed_in": "Raman and infrared", "gruneisen_parameter": 0.06, "slope_cm-1_per_GPa": 1.4, "kinetic_energy_and_motion": "O 76%, Si 22%; stretches Si–O"}, {"frequency_cm-1": 1009, "symmetry": "A1", "allowed_in": "Raman", "gruneisen_parameter": 0.07, "slope_cm-1_per_GPa": 1.7, "kinetic_energy_and_motion": "O 80%, Si 18%; stretches Si–O"}, {"frequency_cm-1": 1011, "symmetry": "E", "allowed_in": "Raman and infrared", "gruneisen_parameter": 0.02, "slope_cm-1_per_GPa": 0.6, "kinetic_energy_and_motion": "O 79%, Si 18%; stretches Si–O"}, {"frequency_cm-1": 1020, "symmetry": "A2", "allowed_in": "infrared", "gruneisen_parameter": 0.12, "slope_cm-1_per_GPa": 3.1, "kinetic_energy_and_motion": "O 74%, Si 24%; stretches Si–O"}, {"frequency_cm-1": 1061, "symmetry": "E", "allowed_in": "Raman and infrared", "gruneisen_parameter": 0.06, "slope_cm-1_per_GPa": 1.4, "kinetic_energy_and_motion": "O 75%, Si 25%; stretches Si–O"}, {"frequency_cm-1": 1076, "symmetry": "A1", "allowed_in": "Raman", "gruneisen_parameter": 0.09, "slope_cm-1_per_GPa": 2.4, "kinetic_energy_and_motion": "O 76%, Si 24%; stretches Si–O"}, {"frequency_cm-1": 1077, "symmetry": "A2", "allowed_in": "infrared", "gruneisen_parameter": 0.09, "slope_cm-1_per_GPa": 2.3, "kinetic_energy_and_motion": "O 77%, Si 23%; stretches Si–O"}, {"frequency_cm-1": 1101, "symmetry": "A1", "allowed_in": "Raman", "gruneisen_parameter": -0.07, "slope_cm-1_per_GPa": -1.8, "kinetic_energy_and_motion": "O 84%, Si 16%; stretches Si–O"}, {"frequency_cm-1": 1105, "symmetry": "E", "allowed_in": "Raman and infrared", "gruneisen_parameter": -0.07, "slope_cm-1_per_GPa": -1.9, "kinetic_energy_and_motion": "O 80%, Si 20%; stretches Si–O"}, {"frequency_cm-1": 1121, "symmetry": "E", "allowed_in": "Raman and infrared", "gruneisen_parameter": -0.08, "slope_cm-1_per_GPa": -2.1, "kinetic_energy_and_motion": "O 85%; stretches Si–O"}, {"frequency_cm-1": 1143, "symmetry": "A2", "allowed_in": "infrared", "gruneisen_parameter": -0.02, "slope_cm-1_per_GPa": -0.7, "kinetic_energy_and_motion": "O 74%, Si 25%; stretches Si–O"}, {"frequency_cm-1": 1144, "symmetry": "E", "allowed_in": "Raman and infrared", "gruneisen_parameter": -0.08, "slope_cm-1_per_GPa": -2.1, "kinetic_energy_and_motion": "O 81%, Si 19%; stretches Si–O"}, {"frequency_cm-1": 1151, "symmetry": "A1", "allowed_in": "Raman", "gruneisen_parameter": -0.07, "slope_cm-1_per_GPa": -2.0, "kinetic_energy_and_motion": "O 77%, Si 22%; stretches Si–O"}, {"frequency_cm-1": 1170, "symmetry": "E", "allowed_in": "Raman and infrared", "gruneisen_parameter": -0.06, "slope_cm-1_per_GPa": -1.8, "kinetic_energy_and_motion": "O 78%, Si 22%; stretches Si–O"}], "bulk_modulus_GPa": 41, "percent_change_of_axes_for_1_percent_of_volume": {"a": 0.38, "c": 0.24}}, "structure": {"cell": {"a": 9.877, "c": 5.465}, "sites": [["Ge", "3a", 0.2359, 0, "2/3"], ["Si", "3a", 0.7296, 0, "2/3"], ["Si", "6c", 0.232, 0.5026, 0.6811], ["O", "6c", 0.0582, 0.8527, 0.5585], ["O", "6c", 0.0658, 0.3701, 0.5717], ["O", "6c", 0.1408, 0.7072, 0.2306], ["O", "6c", 0.2095, 0.6407, 0.7957]], "relaxed_in": "r²SCAN", "starting_structure": "an ordered model of a disordered alloy, made by putting other elements into a structure from the Materials Project or the Crystallography Open Database and relaxing it with the learned potential PET-OMat"}, "ground_state": {"method": "r²SCAN", "program": "dft", "energy_above_hull_meV_per_atom": 22, "magnetic_order": "none"}, "notes_on_the_results": {"notes": ["A separate calculation of its harmonic spectrum, by frozen waves, found no imaginary mode at its own wavevectors."]}, "run_times": {"this_property": ["r²SCAN relaxation in a fixed cell, 5 runs (36 atoms, 112 k-points): from 24 s (2 steps) to 50 s (5 steps) on 16 vCPUs (AMD EPYC), summing to 3.0 min.", "r²SCAN DFPT Γ-point phonons with their ground state, 3 runs (36 atoms, 36 k-points): 2.2 to 2.6 min each on 16 vCPUs (AMD EPYC), summing to 7.1 min.", "Together these used 2.7 vCPU-hours."]}}